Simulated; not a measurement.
{"formula": "Rb2ZnCl4", "space_group": "Pnma", "property": "phonon spectrum", "method": {"name": "harmonic phonons by finite displacements in r²SCAN+rVV10", "program": "Our DFT code for the forces and phonopy 4.13 for the interpolation, with our own scripts for the force constants and sums", "known_error": "In our tests of r²SCAN, 11 of 136 crystals with a measured structure had an imaginary mode, and in 7 crystals whose lowest mode was at 20i to 73i cm⁻¹, VASP's lay within 9 cm⁻¹ of it."}, "notes": ["The LO–TO splitting is from Born charges and ε∞ found by perturbation theory in our DFT code with r²SCAN.", "The optical frequencies at Γ are without the shift of the longitudinal modes.", "The zone's boundary is listed only where a wave doubles the cell.", "A negative frequency is an imaginary one.", "Wavevectors q are in the reciprocal axes of the conventional cell.", "The remaining notes are on the crystal's structure and ground state.", "The gap of a halide in r²SCAN+rVV10 is typically 25 to 35% too narrow, by our tests."], "caution": "Some of these results are doubtful; see the notes after them.", "structure": {"cell": {"a": 9.23, "b": 7.092, "c": 12.513}, "sites": [["Rb", "4c", 0.0201, 0.25, 0.1743], ["Rb", "4c", 0.3726, 0.25, 0.9128], ["Zn", "4c", 0.2737, 0.25, 0.5763], ["Cl", "4c", 0.0161, 0.25, 0.9088], ["Cl", "4c", 0.1853, 0.25, 0.4074], ["Cl", "8d", 0.1757, 0.506, 0.6541]], "relaxed_in": "r²SCAN+rVV10", "starting_structure": "a calculated one from the Materials Project"}, "values": {"has_imaginary_modes": null, "highest_frequency_cm-1": 328, "optical_frequencies_at_gamma_cm-1": [9, 20, 25, 25, 27, 28, 30, 31, 35, 36, 37, 42, 42, 50, 50, 51, 52, 53, 54, 58, 58, 60, 62, 62, 66, 67, 72, 73, 73, 74, 75, 78, 80, 80, 82, 86, 89, 90, 91, 94, 95, 102, 102, 104, 107, 107, 110, 114, 119, 123, 124, 124, 124, 125, 126, 128, 128, 130, 134, 137, 139, 148, 149, 151, 154, 283, 289, 289, 294, 297, 297, 297, 297, 297, 298, 302, 307, 316, 317, 317, 320], "highest_longitudinal_frequency_at_gamma_cm-1": 328, "frequencies_at_zone_boundary_cm-1": {"q = (1/2, 0, 0)": [-6, -6, 25, 25, 26, 26, 35, 35, 35, 35, 38, 38, 44, 44, 45, 45, 51, 51, 54, 54, 56, 56, 59, 59, 62, 62, 63, 63, 68, 68, 74, 74, 74, 74, 77, 77, 81, 81, 81, 81, 90, 90, 94, 94, 97, 97, 104, 104, 109, 109, 116, 116, 122, 122, 124, 124, 128, 128, 128, 128, 132, 132, 136, 136, 154, 154, 162, 162, 285, 285, 293, 293, 297, 297, 297, 297, 300, 300, 306, 306, 318, 318, 324, 324], "q = (0, 0, 1/2)": [14, 14, 19, 19, 20, 20, 27, 27, 29, 29, 35, 35, 41, 41, 46, 46, 49, 49, 50, 50, 52, 52, 56, 56, 57, 57, 63, 63, 68, 68, 73, 73, 76, 76, 80, 80, 80, 80, 87, 87, 94, 94, 98, 98, 100, 100, 107, 107, 110, 110, 116, 116, 124, 124, 125, 125, 128, 128, 128, 128, 135, 135, 142, 142, 147, 147, 154, 154, 286, 286, 295, 295, 297, 297, 297, 297, 298, 298, 309, 309, 317, 317, 319, 319], "q = (0, 1/2, 0)": [18, 18, 26, 26, 31, 31, 38, 38, 41, 41, 43, 43, 46, 46, 47, 47, 51, 51, 55, 55, 58, 58, 59, 59, 64, 64, 66, 66, 71, 71, 72, 72, 76, 76, 85, 85, 88, 88, 90, 90, 93, 93, 96, 96, 97, 97, 99, 99, 118, 118, 121, 121, 122, 122, 125, 125, 127, 127, 131, 131, 138, 138, 138, 138, 143, 143, 145, 145, 285, 285, 286, 286, 297, 297, 297, 297, 308, 308, 310, 310, 312, 312, 323, 323], "q = (0, 1/2, 1/2)": [18, 18, 18, 18, 32, 32, 39, 39, 40, 40, 42, 42, 44, 44, 47, 47, 54, 54, 54, 54, 56, 56, 63, 63, 64, 64, 66, 66, 69, 69, 71, 71, 76, 76, 78, 78, 92, 92, 93, 93, 95, 95, 96, 96, 98, 98, 100, 100, 117, 117, 119, 119, 122, 122, 123, 123, 127, 127, 131, 131, 138, 138, 139, 139, 143, 143, 146, 146, 285, 285, 286, 286, 296, 296, 297, 297, 308, 308, 310, 310, 312, 312, 323, 323], "q = (1/2, 0, 1/2)": [20, 20, 24, 24, 25, 25, 34, 34, 35, 35, 36, 36, 46, 46, 47, 47, 49, 49, 50, 50, 56, 56, 62, 62, 62, 62, 68, 68, 70, 70, 72, 72, 75, 75, 75, 75, 80, 80, 83, 83, 88, 88, 88, 88, 100, 100, 102, 102, 110, 110, 116, 116, 125, 125, 127, 127, 128, 128, 129, 129, 132, 132, 132, 132, 156, 156, 159, 159, 286, 286, 293, 293, 297, 297, 297, 297, 302, 302, 304, 304, 320, 320, 321, 321], "q = (1/2, 1/2, 1/2)": [21, 21, 21, 21, 40, 40, 40, 40, 44, 44, 44, 44, 50, 50, 50, 50, 53, 53, 53, 53, 61, 61, 61, 61, 65, 65, 65, 65, 72, 72, 72, 72, 76, 76, 76, 76, 89, 89, 89, 89, 95, 95, 95, 95, 96, 96, 96, 96, 117, 117, 117, 117, 125, 125, 125, 125, 128, 128, 128, 128, 134, 134, 134, 134, 148, 148, 148, 148, 286, 286, 286, 286, 297, 297, 297, 297, 308, 308, 308, 308, 318, 318, 318, 318], "q = (1/2, 1/2, 0)": [26, 26, 26, 26, 40, 40, 40, 40, 43, 43, 43, 43, 47, 47, 47, 47, 56, 56, 56, 56, 61, 61, 61, 61, 64, 64, 64, 64, 71, 71, 71, 71, 80, 80, 80, 80, 88, 88, 88, 88, 94, 94, 94, 94, 96, 96, 96, 96, 116, 116, 116, 116, 124, 124, 124, 124, 130, 130, 130, 130, 135, 135, 135, 135, 147, 147, 147, 147, 286, 286, 286, 286, 297, 297, 297, 297, 308, 308, 308, 308, 318, 318, 318, 318]}, "dispersion_cm-1": {"(ζ, 0, 0)": {"ζ = 0": [0, 0, 0, 9, 20, 25, 25, 27, 28, 30, 32, 35, 36, 37, 41, 42, 50, 50, 51, 52, 53, 54, 58, 58, 60, 62, 62, 66, 67, 73, 73, 73, 74, 75, 78, 79, 80, 83, 86, 89, 90, 93, 94, 95, 102, 102, 107, 107, 110, 110, 114, 119, 123, 124, 125, 125, 125, 126, 128, 128, 130, 134, 137, 142, 149, 151, 154, 168, 283, 289, 289, 295, 297, 297, 297, 297, 297, 298, 302, 315, 316, 317, 320, 328], "ζ = 1/4*": [-8, 9, 14, 20, 27, 28, 29, 32, 33, 34, 37, 38, 39, 40, 44, 44, 47, 49, 50, 51, 53, 55, 58, 59, 60, 64, 64, 64, 67, 68, 72, 72, 75, 77, 78, 78, 81, 83, 84, 88, 90, 90, 93, 95, 99, 100, 106, 107, 108, 110, 113, 118, 121, 122, 125, 125, 127, 128, 129, 130, 131, 133, 133, 140, 152, 152, 157, 166, 283, 287, 291, 294, 297, 297, 297, 297, 298, 299, 303, 311, 317, 318, 321, 327], "ζ = 1/3": [-9, 8, 18, 21, 27, 28, 33, 33, 34, 36, 39, 40, 42, 42, 44, 46, 47, 48, 51, 51, 53, 54, 59, 60, 62, 62, 64, 64, 67, 69, 70, 72, 75, 76, 78, 79, 80, 81, 82, 87, 89, 90, 94, 95, 97, 98, 105, 105, 108, 110, 114, 118, 121, 123, 124, 125, 127, 128, 129, 131, 131, 132, 133, 139, 153, 153, 159, 165, 284, 286, 292, 294, 297, 297, 297, 297, 299, 300, 304, 309, 318, 319, 321, 326], "ζ = 1/2": [-6, -6, 25, 25, 26, 26, 35, 35, 35, 35, 38, 38, 44, 44, 45, 45, 51, 51, 54, 54, 56, 56, 59, 59, 62, 62, 63, 63, 68, 68, 74, 74, 74, 74, 77, 77, 81, 81, 81, 81, 90, 90, 94, 94, 97, 97, 104, 104, 109, 109, 116, 116, 122, 122, 124, 124, 128, 128, 128, 128, 132, 132, 136, 136, 154, 154, 162, 162, 285, 285, 293, 293, 297, 297, 297, 297, 300, 300, 306, 306, 318, 318, 324, 324]}, "(0, ζ, 0)": {"ζ = 0": [0, 0, 0, 9, 20, 25, 27, 28, 30, 31, 31, 35, 36, 37, 41, 42, 50, 51, 52, 53, 54, 58, 58, 60, 62, 62, 63, 66, 67, 72, 73, 73, 74, 75, 79, 80, 82, 86, 89, 89, 90, 91, 94, 95, 102, 102, 104, 107, 107, 112, 114, 119, 123, 124, 125, 125, 126, 128, 128, 130, 134, 137, 139, 139, 148, 149, 151, 154, 283, 289, 289, 294, 297, 297, 297, 297, 298, 302, 307, 316, 317, 317, 318, 320], "ζ = 1/4*": [11, 17, 21, 25, 26, 27, 32, 32, 37, 37, 39, 41, 43, 43, 44, 48, 49, 52, 52, 54, 57, 57, 58, 59, 60, 61, 61, 70, 71, 72, 72, 74, 75, 78, 80, 82, 84, 87, 87, 88, 92, 92, 93, 96, 99, 100, 100, 101, 114, 115, 116, 121, 122, 122, 124, 126, 127, 130, 131, 131, 134, 137, 138, 140, 145, 146, 148, 151, 283, 287, 288, 290, 296, 297, 297, 298, 304, 305, 307, 312, 316, 317, 320, 322], "ζ = 1/2": [18, 18, 26, 26, 31, 31, 38, 38, 41, 41, 43, 43, 46, 46, 47, 47, 51, 51, 55, 55, 58, 58, 59, 59, 64, 64, 66, 66, 71, 71, 72, 72, 76, 76, 85, 85, 88, 88, 90, 90, 93, 93, 96, 96, 97, 97, 99, 99, 118, 118, 121, 121, 122, 122, 125, 125, 127, 127, 131, 131, 138, 138, 138, 138, 143, 143, 145, 145, 285, 285, 286, 286, 297, 297, 297, 297, 308, 308, 310, 310, 312, 312, 323, 323]}, "(0, 0, ζ)": {"ζ = 0": [0, 0, 0, 9, 20, 25, 25, 27, 30, 30, 31, 35, 36, 37, 41, 49, 50, 50, 51, 52, 53, 54, 58, 58, 60, 62, 62, 66, 67, 72, 73, 73, 74, 75, 78, 80, 82, 82, 86, 90, 91, 91, 94, 96, 102, 104, 107, 107, 110, 110, 114, 119, 124, 124, 125, 125, 126, 128, 128, 129, 134, 137, 139, 143, 148, 149, 151, 154, 283, 289, 294, 296, 297, 297, 297, 297, 297, 298, 307, 312, 317, 317, 319, 320], "ζ = 1/6": [-4, 7, 12, 13, 20, 25, 26, 28, 28, 30, 31, 35, 36, 39, 42, 48, 50, 51, 51, 51, 53, 54, 57, 59, 59, 61, 64, 66, 66, 66, 73, 74, 74, 76, 79, 79, 80, 82, 89, 89, 91, 92, 95, 96, 102, 103, 107, 108, 109, 110, 114, 119, 124, 124, 125, 125, 125, 128, 128, 129, 134, 137, 140, 143, 148, 148, 151, 154, 283, 289, 294, 296, 297, 297, 297, 297, 297, 298, 307, 311, 317, 317, 319, 320], "ζ = 1/4*": [1, 10, 15, 17, 19, 24, 26, 26, 29, 30, 32, 35, 36, 40, 43, 47, 50, 50, 50, 52, 53, 55, 55, 58, 60, 60, 62, 66, 66, 66, 73, 74, 75, 76, 79, 79, 80, 82, 88, 88, 92, 93, 96, 97, 101, 102, 106, 108, 109, 110, 114, 118, 124, 125, 125, 125, 126, 128, 128, 129, 134, 136, 140, 143, 148, 148, 152, 154, 284, 288, 294, 296, 297, 297, 297, 297, 297, 298, 308, 311, 317, 317, 319, 320], "ζ = 1/2": [14, 14, 19, 19, 20, 20, 27, 27, 29, 29, 35, 35, 41, 41, 46, 46, 49, 49, 50, 50, 52, 52, 56, 56, 57, 57, 63, 63, 68, 68, 73, 73, 76, 76, 80, 80, 80, 80, 87, 87, 94, 94, 98, 98, 100, 100, 107, 107, 110, 110, 116, 116, 124, 124, 125, 125, 128, 128, 128, 128, 135, 135, 142, 142, 147, 147, 154, 154, 286, 286, 295, 295, 297, 297, 297, 297, 298, 298, 309, 309, 317, 317, 319, 319]}}, "density_of_states": {"bin_width_cm-1": 20, "percent_of_modes": [2, 10, 16, 14, 13, 6, 14, 5, 0, 0, 0, 0, 0, 0, 10, 8, 2], "percent_imaginary": "<0.1"}, "mean_frequency_cm-1": null, "zero_point_energy_meV_per_atom": null, "vibrational_entropy_J_per_K_mol_atoms": null, "isochoric_heat_capacity_J_per_K_mol_atoms": null}, "ground_state": {"method": "r²SCAN+rVV10", "program": "our DFT code", "energy_above_hull_meV_per_atom": 0, "magnetic_order": "none"}, "notes_on_the_results": {"notes": ["The force constants are from frozen waves at 8 distinct wavevectors, on a superlattice that is at least 14 Å across. One more wave was calculated, where the interpolation was imaginary. One further wave was calculated apart, and the interpolation doesn't use it.", "It isn't settled whether any mode is imaginary. The lowest calculated mode is 9i cm⁻¹ at q = (1/3, 0, 0). That mode's stiffness is within the calculation's noise of zero. It has 87% of its kinetic energy on Cl and 10% on Rb. Cl moves furthest.", "The sums over the modes don't count as values, since they need every mode to be real, which is in doubt. With every imaginary mode taken as a real one of the same size, the sums over the zone give a mean frequency of 124 cm⁻¹, a zero-point energy of 23.0 meV per atom, and at 298 K an entropy of 45.2 and a heat capacity of 23.9 J/(K·mol of atoms). The lowest gap in the spectrum runs from 168 to 283 cm⁻¹.", "The dispersion's lines are in the reciprocal axes of the conventional cell, and run from Γ up to the wave that doubles the primitive cell. A point with * is interpolated, which is least sure for the lowest branches, and can make a real mode imaginary. At ζ = 0 the longitudinal modes have their shift for that direction. Here the interpolation may well make the lowest modes too soft."]}, "run_times": {"this_property": ["Our DFT code, r²SCAN+rVV10 single point, 2 runs (28 atoms): 29 s (18 k-points) and 33 s (16 k-points) on 4 vCPUs (AMD EPYC).", "Our DFT code, r²SCAN+rVV10 single point, 149 runs: from 12 s (28 atoms, 16 k-points) to 4.0 min (168 atoms, 8 k-points) on 16 vCPUs, summing to 93 min.", "Our DFT code, r²SCAN DFPT permittivity and Born charges with their ground state (28 atoms, 12 k-points, further k-points of its own for the field's response): 52 s on 16 vCPUs (AMD EPYC).", "phonopy, phonon spectrum and thermal properties from given force constants (28 atoms): 6 s on 4 vCPUs (AMD EPYC).", "phonopy, phonon density of states from given force constants (28 atoms): 3 s on 4 vCPUs (AMD EPYC).", "phonopy, phonon dispersion from given force constants (28 atoms): 2 s on 4 vCPUs (AMD EPYC).", "Together these used 25 vCPU-hours."]}}